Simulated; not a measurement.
{"material": "Os(0001) on WO₃(−101) (monoclinic tungsten trioxide structure)", "family": "metal films on oxides and halides", "design": {"metal": "Os(0001)", "substrate": "WO3(-101)"}, "interface": "Os(0001) on WO₃(−101) (monoclinic tungsten trioxide structure)", "metal_structure": "hcp", "model": "A clean film on a clean face, at 0 K. It is strained to a common cell with at least six of its atoms to a layer, and never to a smaller one or a multiple of that, even where the two lattices match, so it usually meets the face at many different sites. The work of adhesion is the work to part them, or twice the metal's surface energy if that is less. The contact angle follows from it by the Young–Dupré equation.", "method": "r²SCAN+rVV10 with PAW at 450 eV, in the DFT code. The learned potential PET-MAD searched for the face's reconstruction and the film's placing, and DFT relaxed the lowest that it found, with the ceramic's lower half held and the film's outer layers rigid. There is no dipole correction. Each material's crystal and surface energy, and an insulator's band edges, were calculated once beforehand, and aren't among this design's timed runs.", "check_against_measurements": {"summary": "The work of adhesion was compared with published wetting, mostly read at second hand (Harding 1970, Ogino 1973, Li 1992, Gladkikh 2015, and others). Nearly all is of liquid drops, whose works were divided by 0.78, the median ratio of the liquids' measured tensions to the calculated surface energies. On 46 pairs, changes were 0.73 J/m² off, against 0.84 for predicting none, but changes of substrate alone were no better than predicting none, and Fe, Co and Ni on silica came out about 1 J/m² too low. So the least change is supported only for a change of metal. A single contact angle, fitted to all pairs, does better, at 0.60. Pairs that reacted in the laboratory were left out, though some are allowed here, such as Ti on MgO. The angle was not scored, and the height and the barrier are unchecked. Three pairs that were found later, on Y₂O₃ and BaTiO₃, were missed by 0.4 to 0.6 J/m², and leave those figures nearly as they are. Only 16 of the listed crystals were compared, so the rest are unchecked, as are films of Sb, Bi and compounds.", "properties": {"work of adhesion": {"bar": "missed, with an error in a change of 0.73 J/m² where at most 0.45 was allowed, and 73% of signs right where 80% were needed", "least_change_taken_as_resolved": "0.8 J/m²"}}, "failed": {"a work of adhesion's change between two substrates": "an error in a change of 0.68 J/m², against a bar of 0.45 and 0.60 for predicting no change"}}, "warnings": ["A barrier below about 1 eV may be no barrier at all, since r²SCAN's Fermi level stops near its own conduction edge, which lies up to 0.8 eV below HSE06's.", "There is no Hubbard U, and no spin unless the metal is a magnet, so electrons that pass to the oxide's cations are poorly described."], "work_of_adhesion_J_per_m2": 0.83, "work_to_part_J_per_m2": 0.83, "work_to_part_before_sides_relax_J_per_m2": 1.33, "work_to_part_by_PET_MAD_J_per_m2": 0.75, "given_back_as_sides_relax_J_per_m2": {"film": 0.03, "ceramic": 0.47}, "contact_angle_degrees": 141, "metal_surface_energy_J_per_m2": 3.64, "ceramic_surface_energy_mean_of_both_faces_J_per_m2": 0.78, "first_layer_above_highest_ceramic_atom_angstrom": 1.99, "first_layer_to_nearest_ceramic_atom": {"Os–W": {"least_angstrom": 3.75, "mean_angstrom": 4.4, "film_atoms": 17, "film_atoms_near_the_least": 4, "near_means_within_angstrom": 0.35}, "Os–O": {"least_angstrom": 2.0, "mean_angstrom": 3.06, "film_atoms": 17, "film_atoms_near_the_least": 4, "near_means_within_angstrom": 0.35}}, "in_the_top_angstrom_of_a_cell_of_the_bare_face": "2 O", "area_angstrom2": 113.3, "film_principal_strains": [0.0378, -0.0056], "angle_as_laid_between_film_shortest_in_plane_bond_and_face_shortest_repeat_degrees": 18.9, "k_mesh": [4, 2, 1], "electron_barrier_with_HSE06_edges_eV": 0.09, "ceramic_HSE06_gap_on_its_mesh_eV": 3.1, "barrier_range_over_the_middle_atoms_eV": 0.57, "barrier_definition": "The bulk's HSE06 conduction edge, lined up on the electrostatic potential at the slab's middle atoms, less the slab's r²SCAN+rVV10 Fermi level. The range is the span of those atoms' line-ups. That span is between single sites of a thin, relaxed slab, and isn't the mean's error. In 173 test designs the innermost atoms alone moved the mean by at most about 0.25 eV.", "bulk_HSE06_and_r2SCAN_edges_seconds_on_16_CPUs": 1172, "crystals": ["WO₃ is indexed in P21/c, with a = 7.277 Å, b = 7.432 Å, c = 10.402 Å, β = 132.9°, as DFT relaxed it. It started from the Crystallography Open Database's entry 2106382, which PET-MAD relaxed first."], "structure_relaxed_by_PET_MAD": {"cell_angstrom": [[0.0, 7.432, 0.0], [-15.239, 0.0, 0.0], [0.0, 0.0, 35.825]], "elements": ["W", "W", "W", "W", "O", "O", "O", "O", "O", "O", "O", "O", "O", "O", "O", "O", "O", "O", "O", "O", "O", "O", "O", "O", "O", "O", "O", "O", "W", "W", "W", "W", "W", "W", "W", "W", "O", "O", "O", "O", "O", "O", "O", "O", "O", "O", "O", "O", "O", "O", "O", "O", "O", "O", "O", "O", "O", "O", "O", "O", "W", "W", "W", "W", "W", "W", "W", "W", "O", "O", "O", "O", "O", "O", "O", "O", "O", "O", "O", "O", "O", "O", "O", "O", "O", "O", "O", "O", "O", "O", "O", "O", "W", "W", "W", "W", "W", "W", "W", "W", "O", "O", "O", "O", "O", "O", "O", "O", "O", "O", "O", "O", "O", "O", "O", "O", "O", "O", "O", "O", "O", "O", "O", "O", "W", "W", "W", "W", "Os", "Os", "Os", "Os", "Os", "Os", "Os", "Os", "Os", "Os", "Os", "Os", "Os", "Os", "Os", "Os", "Os", "Os", "Os", "Os", "Os", "Os", "Os", "Os", "Os", "Os", "Os", "Os", "Os", "Os", "Os", "Os", "Os", "Os", "Os", "Os", "Os", "Os", "Os", "Os", "Os", "Os", "Os", "Os", "Os", "Os", "Os", "Os", "Os", "Os", "Os", "Os", "Os", "Os", "Os", "Os", "Os", "Os", "Os", "Os", "Os", "Os", "Os", "Os", "Os", "Os", "Os", "Os"], "positions_angstrom": [[-3.199, 3.783, 7.18], [-10.818, 3.783, 7.18], [-3.421, 0.087, 7.182], [-11.04, 0.087, 7.182], [-3.081, 5.615, 7.352], [-10.7, 5.615, 7.352], [-3.549, 0.102, 5.5], [-11.168, 0.102, 5.5], [-10.736, 3.643, 5.501], [-3.116, 3.643, 5.501], [-3.531, 1.896, 7.521], [-11.15, 1.896, 7.521], [-4.948, 3.947, 8.006], [-12.568, 3.947, 8.006], [-5.064, 7.19, 8.013], [-12.684, 7.19, 8.013], [-1.636, 0.184, 7.977], [-9.256, 0.184, 7.977], [-1.534, 3.516, 8.002], [-9.154, 3.516, 8.002], [-1.716, 5.498, 9.701], [-9.336, 5.498, 9.701], [-7.039, 3.962, 9.605], [-14.658, 3.962, 9.605], [-7.199, 7.054, 9.626], [-14.818, 7.054, 9.626], [-5.478, 1.789, 9.605], [-13.097, 1.789, 9.605], [-1.616, 7.284, 9.821], [-9.236, 7.284, 9.821], [-5.035, 3.512, 9.832], [-12.655, 3.512, 9.832], [-5.47, 7.227, 9.907], [-13.09, 7.227, 9.907], [-1.115, 3.585, 9.886], [-8.735, 3.585, 9.886], [-4.997, 5.517, 10.19], [-12.616, 5.517, 10.19], [-3.28, 3.38, 10.058], [-10.899, 3.38, 10.058], [-3.351, 0.192, 10.033], [-10.971, 0.192, 10.033], [-1.067, 1.796, 10.076], [-8.686, 1.796, 10.076], [-1.172, 7.16, 11.707], [-8.792, 7.16, 11.707], [-1.157, 3.978, 11.703], [-8.776, 3.978, 11.703], [-5.533, 3.433, 11.713], [-13.153, 3.433, 11.713], [-5.512, 0.277, 11.705], [-13.131, 0.277, 11.705], [-5.001, 5.64, 13.18], [-12.62, 5.64, 13.18], [-3.254, 0.377, 13.228], [-10.873, 0.377, 13.228], [-3.35, 3.508, 13.229], [-10.969, 3.508, 13.229], [-1.046, 1.931, 13.272], [-8.666, 1.931, 13.272], [-5.446, 3.93, 13.497], [-13.065, 3.93, 13.497], [-1.131, 0.16, 13.502], [-8.751, 0.16, 13.502], [-1.663, 3.876, 13.569], [-9.283, 3.876, 13.569], [-4.968, 0.214, 13.574], [-12.588, 0.214, 13.574], [-1.735, 5.647, 13.797], [-9.353, 5.649, 13.814], [-7.066, 7.24, 13.878], [-14.685, 7.246, 13.874], [-7.15, 4.088, 13.877], [-14.774, 4.077, 13.871], [-5.412, 1.926, 13.866], [-13.015, 1.927, 13.898], [-4.796, 3.929, 15.384], [-12.45, 4.018, 15.405], [-4.88, 7.267, 15.443], [-12.495, 7.187, 15.422], [-1.708, 0.238, 15.415], [-9.332, 0.306, 15.402], [-1.628, 3.51, 15.437], [-9.241, 3.474, 15.427], [-1.501, 5.564, 17.19], [-9.114, 5.579, 17.051], [-7.0, 3.79, 16.919], [-14.638, 3.837, 16.984], [-7.131, 7.338, 16.955], [-14.745, 7.29, 16.965], [-5.256, 1.859, 17.215], [-12.834, 1.86, 17.004], [-1.62, 7.404, 17.198], [-9.238, 7.422, 17.169], [-4.912, 3.705, 17.163], [-12.525, 3.663, 17.173], [-5.385, 7.394, 17.239], [-12.993, 7.352, 17.218], [-1.142, 3.655, 17.233], [-8.742, 3.679, 17.239], [-5.082, 5.564, 17.44], [-12.71, 5.572, 17.562], [-3.197, 3.585, 17.582], [-10.81, 3.614, 17.591], [-3.334, 0.107, 17.619], [-10.948, 0.105, 17.603], [-1.185, 1.831, 17.444], [-8.84, 1.848, 17.527], [-1.09, 7.372, 19.194], [-8.691, 7.131, 19.163], [-0.947, 3.799, 19.206], [-8.43, 4.015, 19.141], [-5.449, 3.714, 19.174], [-13.106, 3.427, 19.148], [-5.705, -0.021, 19.223], [-13.263, 0.342, 19.144], [-7.005, 5.542, 20.681], [-14.452, 5.638, 19.751], [-14.983, 7.049, 21.84], [-7.659, 7.826, 21.886], [-6.382, 3.246, 21.862], [-14.312, 4.094, 21.848], [-14.909, 1.914, 20.492], [-7.286, 1.852, 19.854], [-6.897, 3.599, 20.173], [-14.563, 3.858, 20.096], [-14.815, 0.114, 20.13], [-7.27, -0.108, 20.203], [-7.93, 8.173, 23.861], [-7.057, 5.572, 23.941], [-6.15, 10.433, 23.85], [-10.651, 8.654, 23.933], [-9.751, 5.976, 23.943], [-8.875, 10.88, 23.937], [-13.264, 9.065, 23.944], [-12.35, 6.504, 23.931], [-11.491, 11.265, 23.935], [-16.047, 9.53, 23.939], [-15.087, 6.94, 23.856], [-14.23, 11.665, 23.854], [-18.659, 9.957, 23.935], [-17.822, 7.343, 23.935], [-16.962, 4.678, 23.937], [-20.428, 7.745, 23.942], [-19.56, 5.2, 23.932], [-9.126, 9.25, 25.987], [-8.238, 6.646, 25.99], [-7.337, 11.429, 25.986], [-11.828, 9.692, 26.008], [-10.928, 7.068, 26.01], [-10.04, 11.871, 26.015], [-14.515, 10.14, 25.989], [-13.629, 7.495, 25.987], [-12.742, 4.879, 25.977], [-17.207, 10.563, 26.011], [-16.298, 7.936, 25.986], [-15.403, 5.327, 25.959], [-19.907, 10.999, 25.984], [-19.001, 8.378, 26.005], [-18.101, 5.754, 26.007], [-6.457, 8.826, 25.963], [-20.796, 6.194, 26.008], [-7.94, 8.226, 28.169], [-7.043, 5.602, 28.169], [-6.147, 10.412, 28.169], [-10.629, 8.663, 28.169], [-9.732, 6.04, 28.169], [-8.836, 10.849, 28.169], [-13.318, 9.1, 28.169], [-12.422, 6.477, 28.169], [-11.525, 11.286, 28.169], [-16.007, 9.537, 28.169], [-15.111, 6.914, 28.169], [-14.214, 11.723, 28.169], [-18.696, 9.974, 28.169], [-17.8, 7.351, 28.169], [-16.904, 4.728, 28.169], [-20.489, 7.788, 28.169], [-19.593, 5.165, 28.169], [-9.135, 9.246, 30.325], [-8.238, 6.623, 30.325], [-7.342, 11.432, 30.325], [-11.824, 9.683, 30.325], [-10.928, 7.06, 30.325], [-10.031, 11.869, 30.325], [-14.513, 10.12, 30.325], [-13.617, 7.497, 30.325], [-12.72, 4.874, 30.325], [-17.202, 10.557, 30.325], [-16.306, 7.934, 30.325], [-15.41, 5.311, 30.325], [-19.892, 10.995, 30.325], [-18.995, 8.371, 30.325], [-18.099, 5.748, 30.325], [-6.446, 8.809, 30.325], [-20.788, 6.185, 30.325]]}, "structure_relaxed_by_DFT": {"cell_angstrom": [[0.0, 7.432, 0.0], [-15.239, 0.0, 0.0], [0.0, 0.0, 35.825]], "elements": ["W", "W", "W", "W", "O", "O", "O", "O", "O", "O", "O", "O", "O", "O", "O", "O", "O", "O", "O", "O", "O", "O", "O", "O", "O", "O", "O", "O", "W", "W", "W", "W", "W", "W", "W", "W", "O", "O", "O", "O", "O", "O", "O", "O", "O", "O", "O", "O", "O", "O", "O", "O", "O", "O", "O", "O", "O", "O", "O", "O", "W", "W", "W", "W", "W", "W", "W", "W", "O", "O", "O", "O", "O", "O", "O", "O", "O", "O", "O", "O", "O", "O", "O", "O", "O", "O", "O", "O", "O", "O", "O", "O", "W", "W", "W", "W", "W", "W", "W", "W", "O", "O", "O", "O", "O", "O", "O", "O", "O", "O", "O", "O", "O", "O", "O", "O", "O", "O", "O", "O", "O", "O", "O", "O", "W", "W", "W", "W", "Os", "Os", "Os", "Os", "Os", "Os", "Os", "Os", "Os", "Os", "Os", "Os", "Os", "Os", "Os", "Os", "Os", "Os", "Os", "Os", "Os", "Os", "Os", "Os", "Os", "Os", "Os", "Os", "Os", "Os", "Os", "Os", "Os", "Os", "Os", "Os", "Os", "Os", "Os", "Os", "Os", "Os", "Os", "Os", "Os", "Os", "Os", "Os", "Os", "Os", "Os", "Os", "Os", "Os", "Os", "Os", "Os", "Os", "Os", "Os", "Os", "Os", "Os", "Os", "Os", "Os", "Os", "Os"], "positions_angstrom": [[-3.199, 3.783, 7.18], [-10.818, 3.783, 7.18], [-3.421, 0.087, 7.182], [-11.04, 0.087, 7.182], [-3.081, 5.615, 7.352], [-10.7, 5.615, 7.352], [-3.549, 0.102, 5.5], [-11.168, 0.102, 5.5], [-10.736, 3.643, 5.501], [-3.116, 3.643, 5.501], [-3.531, 1.896, 7.521], [-11.15, 1.896, 7.521], [-4.948, 3.947, 8.006], [-12.568, 3.947, 8.006], [-5.064, 7.19, 8.013], [-12.684, 7.19, 8.013], [-1.636, 0.184, 7.977], [-9.256, 0.184, 7.977], [-1.534, 3.516, 8.002], [-9.154, 3.516, 8.002], [-1.716, 5.498, 9.701], [-9.336, 5.498, 9.701], [-7.039, 3.962, 9.605], [-14.658, 3.962, 9.605], [-7.199, 7.054, 9.626], [-14.818, 7.054, 9.626], [-5.478, 1.789, 9.605], [-13.097, 1.789, 9.605], [-1.616, 7.284, 9.821], [-9.236, 7.284, 9.821], [-5.035, 3.512, 9.832], [-12.655, 3.512, 9.832], [-5.47, 7.227, 9.907], [-13.09, 7.227, 9.907], [-1.115, 3.585, 9.886], [-8.735, 3.585, 9.886], [-4.997, 5.517, 10.19], [-12.616, 5.517, 10.19], [-3.28, 3.38, 10.058], [-10.899, 3.38, 10.058], [-3.351, 0.192, 10.033], [-10.971, 0.192, 10.033], [-1.067, 1.796, 10.076], [-8.686, 1.796, 10.076], [-1.172, 7.16, 11.707], [-8.792, 7.16, 11.707], [-1.157, 3.978, 11.703], [-8.776, 3.978, 11.703], [-5.533, 3.433, 11.713], [-13.153, 3.433, 11.713], [-5.512, 0.277, 11.705], [-13.131, 0.277, 11.705], [-5.001, 5.64, 13.18], [-12.62, 5.64, 13.18], [-3.254, 0.377, 13.228], [-10.873, 0.377, 13.228], [-3.35, 3.508, 13.229], [-10.969, 3.508, 13.229], [-1.046, 1.931, 13.272], [-8.666, 1.931, 13.272], [-5.446, 3.93, 13.497], [-13.065, 3.93, 13.497], [-1.131, 0.16, 13.502], [-8.751, 0.16, 13.502], [-1.663, 3.876, 13.569], [-9.283, 3.876, 13.569], [-4.968, 0.214, 13.574], [-12.588, 0.214, 13.574], [-1.736, 5.657, 13.769], [-9.357, 5.658, 13.793], [-7.065, 7.229, 13.86], [-14.68, 7.237, 13.856], [-7.158, 4.098, 13.856], [-14.779, 4.087, 13.854], [-5.426, 1.936, 13.846], [-13.027, 1.936, 13.88], [-4.797, 3.956, 15.353], [-12.454, 4.033, 15.378], [-4.867, 7.268, 15.402], [-12.472, 7.186, 15.389], [-1.705, 0.262, 15.384], [-9.335, 0.326, 15.369], [-1.646, 3.522, 15.41], [-9.255, 3.467, 15.393], [-1.603, 5.589, 17.132], [-9.229, 5.582, 17.005], [-7.011, 3.915, 16.859], [-14.65, 3.939, 16.966], [-7.142, 7.234, 16.887], [-14.746, 7.231, 16.932], [-5.338, 1.88, 17.093], [-12.907, 1.875, 16.929], [-1.661, 7.451, 17.197], [-9.267, 7.428, 17.155], [-4.896, 3.713, 17.156], [-12.506, 3.672, 17.17], [-5.422, 7.401, 17.231], [-13.012, 7.374, 17.206], [-1.138, 3.705, 17.229], [-8.724, 3.697, 17.224], [-4.981, 5.59, 17.407], [-12.628, 5.584, 17.522], [-3.198, 3.509, 17.585], [-10.797, 3.531, 17.577], [-3.359, 0.232, 17.61], [-10.959, 0.218, 17.592], [-1.117, 1.853, 17.386], [-8.748, 1.85, 17.46], [-1.12, 7.362, 19.14], [-8.711, 7.154, 19.093], [-0.968, 3.84, 19.176], [-8.437, 4.029, 19.092], [-5.483, 3.71, 19.099], [-13.074, 3.44, 19.093], [-5.74, 0.06, 19.152], [-13.246, 0.34, 19.102], [-6.965, 5.607, 20.594], [-14.446, 5.638, 19.714], [-15.09, 7.068, 21.782], [-7.914, 7.778, 21.834], [-6.242, 3.312, 21.805], [-14.227, 4.064, 21.784], [-14.902, 1.916, 20.387], [-7.32, 1.91, 19.921], [-6.891, 3.731, 20.18], [-14.557, 3.824, 20.052], [-14.826, 0.075, 20.073], [-7.323, 0.027, 20.166], [-7.951, 8.172, 23.79], [-7.068, 5.573, 23.841], [-6.15, 10.425, 23.776], [-10.675, 8.663, 23.824], [-9.762, 5.96, 23.836], [-8.881, 10.874, 23.829], [-13.293, 9.054, 23.836], [-12.368, 6.508, 23.826], [-11.504, 11.261, 23.828], [-16.054, 9.532, 23.833], [-15.111, 6.925, 23.786], [-14.237, 11.673, 23.784], [-18.67, 9.951, 23.825], [-17.844, 7.355, 23.825], [-16.963, 4.675, 23.833], [-20.46, 7.741, 23.832], [-19.573, 5.196, 23.823], [-9.143, 9.24, 25.881], [-8.255, 6.622, 25.88], [-7.35, 11.42, 25.878], [-11.842, 9.672, 25.881], [-10.94, 7.054, 25.884], [-10.046, 11.855, 25.877], [-14.525, 10.121, 25.887], [-13.639, 7.486, 25.878], [-12.745, 4.868, 25.876], [-17.218, 10.551, 25.879], [-16.314, 7.929, 25.878], [-15.42, 5.31, 25.866], [-19.912, 10.986, 25.878], [-19.017, 8.364, 25.876], [-18.112, 5.738, 25.88], [-6.464, 8.81, 25.869], [-20.802, 6.183, 25.893], [-7.95, 8.208, 28.01], [-7.054, 5.585, 28.01], [-6.157, 10.394, 28.01], [-10.639, 8.645, 28.01], [-9.743, 6.022, 28.01], [-8.846, 10.831, 28.01], [-13.328, 9.082, 28.01], [-12.432, 6.459, 28.01], [-11.536, 11.268, 28.01], [-16.018, 9.52, 28.01], [-15.121, 6.896, 28.01], [-14.225, 11.706, 28.01], [-18.707, 9.957, 28.01], [-17.81, 7.334, 28.01], [-16.914, 4.71, 28.01], [-20.5, 7.771, 28.01], [-19.603, 5.148, 28.01], [-9.145, 9.228, 30.166], [-8.249, 6.605, 30.166], [-7.352, 11.414, 30.166], [-11.834, 9.666, 30.166], [-10.938, 7.042, 30.166], [-10.042, 11.852, 30.166], [-14.524, 10.103, 30.166], [-13.627, 7.48, 30.166], [-12.731, 4.856, 30.166], [-17.213, 10.54, 30.166], [-16.316, 7.917, 30.166], [-15.42, 5.294, 30.166], [-19.902, 10.977, 30.166], [-19.006, 8.354, 30.166], [-18.109, 5.731, 30.166], [-6.456, 8.791, 30.166], [-20.798, 6.168, 30.166]]}, "notes_on_the_results": {"warnings": ["The ceramic's top, from which the height is taken, is at its highest O, and 0.26 Å above the bare face's. Of the atoms in its outer 1 Å, 5 of 5 O have risen by 0.21 to 1.04 Å."]}, "run_times": ["search of a film's placings with PET-MAD (196 atoms): 368 s on 16 vCPUs (AMD EPYC).", "r²SCAN+rVV10 relaxation of a slab, 5 runs (68 to 196 atoms): 157 to 2,234 s each on 16 vCPUs (AMD EPYC).", "r²SCAN+rVV10 levels of a slab (196 atoms): 221 s on 16 vCPUs (Intel Xeon)."]}